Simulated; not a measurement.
{"formula": "CrPt6Cu5", "space_group": "Immm", "property": "altermagnetism and spin splitting", "method": {"name": "r²SCAN", "program": "dft", "known_error": "Its classing of a given order agreed with a second analysis for all 137 antiferromagnets in our tests, so it is as sure as the calculated order and structure."}, "notes": ["The values leave out spin–orbit coupling.", "The remaining notes are on the crystal's structure and ground state.", "r²SCAN puts the magnetic metals Cr, Fe and Co too low in energy beside many of their compounds, so one that has been made can seem unstable, most of all where that element is among its competing phases.", "r²SCAN can give a metal moments that are too large, or that the real one lacks, and can choose the wrong order."], "caution": "The crystal's structure or ground state is in some doubt; see the notes after the results.", "structure": {"cell": {"a": 3.887, "b": 7.179, "c": 11.693}, "sites": [["Cr", "2a", 0, 0, 0], ["Pt", "4h", 0, 0.2525, 0.5], ["Pt", "8l", 0, 0.2487, 0.1665], ["Cu", "2d", 0.5, 0, 0.5], ["Cu", "4i", 0, 0, 0.3336], ["Cu", "4j", 0.5, 0, 0.1687]], "relaxed_in": "r²SCAN", "starting_structure": "a calculated one from the Alexandria database"}, "values": {"is_altermagnet": false, "largest_spin_moment_within_a_sphere_μB": 2.75}, "ground_state": {"method": "r²SCAN", "program": "dft", "energy_above_hull_meV_per_atom": 11, "magnetic_order": "antiferromagnetic", "kind_of_order_is_decided_in_this_method": false}, "notes_on_the_results": {"notes": ["In the calculated order, spins are parallel out to 3.89 Å, and opposed in half of the Cr–Cr pairs at 7.13 Å and in all at 7.18 Å. The real crystal's pattern can be another.", "It isn't an altermagnet, since a translation takes one spin's atoms to the other's, which makes the two spins' bands the same at every k-point. None of the orders that were searched is one.", "The remaining notes are on the crystal's structure and ground state.", "The magnetic order is undecided, since the lowest states are too close to rank with confidence."]}}